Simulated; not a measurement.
{"formula": "PdPt4Zn2", "space_group": "R-3m", "property": "Bader charges", "method": {"name": "r²SCAN, with Bader's analysis of the density", "program": "our DFT code", "known_error": "In our tests on over 100 crystals, our DFT code's and VASP's mean charges of an element differed by 0.01 e in the median, and by about 0.3 e at most, in perchlorates, where our DFT code's match a calculation with all the electrons."}, "notes": ["A Bader charge is not an oxidation state: in a salt it's usually smaller, and in an alloy it also counts how the atoms share the space.", "Our own script averages the atoms' charges, and gives any maximum of the density on a bond between two like atoms of a non-metal or metalloid to those atoms.", "Electrons between the atoms, as in an electride, count as an atom's unless the density has a maximum there.", "The values leave out spin–orbit coupling."], "values": {"mean_charges_e": {"Pd": 0.05, "Pt": -0.33, "Zn": 0.64}, "mean_basin_volumes_Å3": {"Pd": 14.8, "Pt": 16.8, "Zn": 10.4}}, "structure": {"cell": {"a": 2.783, "c": 46.043}, "sites": [["Pd", "3a", 0, 0, 0], ["Pt", "6c", 0, 0, 0.1933], ["Pt", "6c", 0, 0, 0.384], ["Zn", "6c", 0, 0, 0.0954]], "relaxed_in": "r²SCAN", "starting_structure": "a calculated one from the Alexandria database"}, "ground_state": {"method": "r²SCAN", "program": "our DFT code", "energy_above_hull_meV_per_atom": 62, "magnetic_order": "none"}, "run_times": {"this_property": ["Our DFT code, r²SCAN single point with Bader charges (7 atoms, 1,058 k-points): 38 s on 4 vCPUs (Intel Xeon)."]}}